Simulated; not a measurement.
{"formula": "LaPrH2Cl4", "space_group": "P-6m2", "property": "band gap", "method": {"name": "HSE06, without phonons or spin–orbit coupling", "program": "our DFT code"}, "notes": ["Real 4f levels can lie within the gap, and absorb light below it.", "The remaining notes are on the crystal's structure and ground state.", "Pr is calculated as trivalent, with its 4f electrons held in the core, so their moment and levels are left out. Its PAW file is pslibrary's, regenerated with an added f projector that was set by agreement with VASP."], "values": {"band_gap_eV": 5.42, "gap_type": "direct", "valence_top_at": "Γ", "conduction_bottom_at": "Γ", "least_direct_gap_eV": 5.42}, "structure": {"cell": {"a": 3.994, "c": 12.88}, "sites": [["La", "1a", 0, 0, 0], ["Pr", "1b", 0, 0, 0.5], ["H", "1c", "1/3", "2/3", 0], ["H", "1f", "2/3", "1/3", 0.5], ["Cl", "2h", "1/3", "2/3", 0.3623], ["Cl", "2i", "2/3", "1/3", 0.1392]], "relaxed_in": "r²SCAN+rVV10", "starting_structure": "a calculated one from the Open Quantum Materials Database"}, "ground_state": {"method": "r²SCAN+rVV10", "program": "our DFT code", "energy_above_hull_meV_per_atom": 7, "band_gap_eV": 4.54, "magnetic_order_without_4f_moments": "none"}, "notes_on_the_results": {"notes": ["The conduction bands are as low at A, to within 0.01 eV."], "on_the_method": {"known_error": "In our tests on ten ionic halides to which it gave 4 to 6 eV, HSE06 was 1.1 to 2.6 eV narrower than the measured band gap."}}, "run_times": {"this_property": ["Our DFT code, HSE06 single point with band energies (8 atoms, 50 k-points, bands at 5 k-points): 44 s on 16 vCPUs (Intel Xeon)."]}}